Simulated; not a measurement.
{"material": "amorphous SiO₂/largely crystalline HfO₂ with an oxide layer of 75% Al and 25% B", "family": "dipole layers between amorphous silica and largely crystalline hafnia", "design": {"dopant": "Al", "codopant": "B", "share": 25}, "added_cations_1e14_per_cm2": {"Al": 5.44, "B": 1.81}, "method": "Learned potentials made this structure. NEP89 quenched the two films, and PET-MAD relaxed them, and then, with every mass set to 25 u, melted the middle of the stack at 5000 K, held it at 3200 K for 4.5 ps, cooled it to 1400 K in 9 ps and then to 100 K, and relaxed it. r²SCAN at 500 eV (PAW, Γ point, dipole correction) then relaxed it for up to 12 steps, towards 0.12 eV/Å. Atoms tagged 0 stayed where the potentials put them, and those tagged 2 moved as one body. The undoped stacks' and crystalline oxides' values were calculated beforehand in the DFT code, with the same PAW files. A threshold shift is the vacuum step of a blank, which is the same stack with a layer of HfO₂, less this stack's.", "check_against_measurements": "This method missed its check: for six elements, differences between mean shifts were 0.32 V off, where 0.25 was allowed and predicting no change gives 0.44. That supports a large change's direction, and not its size. The other quantities are unchecked. Measured with Al alone, in other stacks: +40 mV for each 10¹⁴/cm² (Suarez-Segovia et al., IEEE Electron Device Letters), and +0.12 V for 0.56 nm of its oxide (Zheng et al., IEEE Transactions on Electron Devices, 2022). No measured shift was compared for B.", "limits": "There is no silicon channel, gate metal or fixed charge, and the layer was put at the interface by hand. The potentials have no explicit long-range electrostatics. PET-MAD's energies favour large dipoles more than r²SCAN's do, so it probably exaggerates differences between layers. The slab's free faces can set its gap. The melt's height is fixed by an assumed volume for each oxide, which the added thickness mostly repeats.", "note": "This is one small glass. Its step scatters from glass to glass by 0.6 to 1.2 V, depending on the layer, so only the mean of many is a prediction. A state's shares are as the DFT code divides it among the atoms, and another division would give other shares.", "zero_of_the_shifts": "The blank only adds HfO₂ to HfO₂, which should shift nothing, yet its vacuum step lies 0.26 ± 0.05 V from that of the stack with no layer, for an unknown cause. So the zero of these shifts is unsure by about that much, and those from the blank were mostly more negative than the measured ones.", "threshold_shift_of_all_cells_V": {"mean": 0.13, "standard_error": 0.077, "cells": 128, "mean_from_the_stack_with_no_layer": 0.394}, "r2SCAN": {"vacuum_step_hafnia_less_silica_eV": -3.062, "slab_gap_eV": 3.541, "highest_filled_state_shares": {"O": 0.96, "Si": 0.04, "Hf": 0.0, "Al": 0.0, "B": 0.0}, "lowest_empty_state_shares": {"O": 0.4, "Si": 0.0, "Hf": 0.6, "Al": 0.0, "B": 0.0}, "threshold_shift_V": 1.204, "largest_force_left_eV_per_angstrom": 0.118, "dopants": {"Al": {"effective_coordination_number": 4.15, "oxygen_bond_angstrom": 1.792, "share_of_its_oxygens_on_Si": 0.29, "share_of_its_oxygens_on_Hf": 0.71}, "B": {"effective_coordination_number": 2.92, "oxygen_bond_angstrom": 1.381, "share_of_its_oxygens_on_Si": 0.17, "share_of_its_oxygens_on_Hf": 0.5}}, "Si_O_Si_bridges": 42, "oxygens_on_one_Si": 12, "O_O_bonds": 0}, "structure_from_the_learned_potentials": {"cell_angstrom": [10.5, 10.5, 29.0], "elements": "O O Si O Si O O O O O Si Si O O O O O O O Si O O Si O O O O O Si O O O O Si O Si O Si O O Si O O O Si O O O Si O Si Si Si Si Si O O O O O O O O O Si Si Si Si O Si O Si Hf O O O Hf Hf O O O O O O Hf Hf O O O O O O O O O O O O O O O Hf Hf O O Hf Hf O O Hf Hf O O O Hf O O Hf Hf Hf O Hf O O O O O Hf O O Hf Hf O Hf O O O O Hf Hf O O Hf Hf O O O O O Al Al O B Al O O Al O O O Al Al O B", "tags": "00010011011110000011101100110101000001010110010010111111110011111000000011221221212122212111122122222211211112222122112211212112221121111212111211111111111111111111", "positions_angstrom": [[3.497, 2.172, 6.474], [4.709, 10.22, 8.801], [0.591, 2.062, 8.836], [7.355, 2.508, 9.546], [2.102, 1.363, 6.484], [1.678, 7.81, 5.376], [0.742, 2.261, 10.474], [2.844, 3.743, 11.362], [9.574, 1.588, 8.492], [8.786, 0.522, 10.676], [6.777, 3.952, 9.952], [8.326, 5.867, 11.811], [5.422, 3.87, 10.843], [1.025, 2.388, 5.819], [9.637, 4.157, 6.567], [4.038, 8.484, 6.028], [7.383, 0.137, 8.443], [5.687, 0.768, 6.634], [5.211, 8.23, 10.594], [4.204, 4.612, 11.599], [9.49, 6.563, 10.874], [10.448, 8.305, 9.109], [4.428, 1.032, 9.711], [7.876, 4.622, 10.894], [1.365, 6.654, 7.757], [8.922, 6.267, 8.187], [7.795, 8.14, 9.751], [2.423, 7.925, 10.009], [2.509, 8.99, 6.134], [6.987, 9.634, 11.851], [2.26, 10.498, 5.609], [2.907, 1.347, 10.006], [4.19, 7.248, 8.405], [8.236, 1.189, 9.311], [9.948, 6.637, 5.841], [6.011, 10.142, 7.775], [7.526, 5.428, 6.147], [3.968, 7.376, 10.007], [5.747, 3.474, 6.549], [5.006, 1.567, 13.762], [4.978, 2.168, 7.088], [7.877, 6.055, 16.002], [8.698, 5.373, 13.282], [4.911, 2.234, 8.731], [9.001, 5.64, 6.696], [7.095, 6.943, 11.946], [5.216, 6.1, 6.509], [1.629, 1.094, 8.033], [2.226, 2.259, 11.145], [0.963, 3.523, 8.196], [4.981, 4.513, 14.749], [9.174, 7.309, 9.448], [4.133, 0.806, 12.615], [2.616, 8.662, 16.587], [6.772, 8.252, 11.042], [3.954, 6.022, 10.877], [4.564, 4.784, 13.191], [1.093, 4.754, 16.291], [6.573, 4.87, 8.602], [2.074, 9.091, 7.687], [5.0, 0.94, 11.216], [2.621, 1.452, 12.504], [7.479, 1.82, 12.499], [6.6, 10.35, 18.169], [8.045, 0.366, 12.1], [6.244, 4.941, 6.995], [4.938, 7.596, 7.037], [1.471, 7.997, 8.682], [6.199, 8.6, 7.309], [1.042, 6.544, 6.158], [1.518, 5.007, 5.874], [0.704, 3.779, 6.593], [9.881, 8.9, 19.496], [4.62, 2.558, 19.768], [6.356, 6.486, 21.809], [9.856, 3.963, 21.619], [6.342, 3.672, 19.562], [8.106, 5.371, 22.101], [8.102, 9.25, 23.555], [7.986, 2.509, 20.045], [6.356, 3.962, 21.617], [9.746, 4.901, 18.121], [2.856, 6.485, 21.81], [2.535, 9.901, 17.735], [4.606, 5.372, 22.101], [1.104, 0.123, 22.087], [8.109, 6.811, 23.621], [6.539, 2.264, 18.07], [9.855, 1.242, 21.801], [8.111, 7.769, 19.483], [8.27, 10.32, 19.954], [3.87, 3.627, 15.484], [1.199, 5.081, 19.882], [4.603, 9.251, 23.559], [4.606, 6.81, 23.624], [1.071, 2.552, 19.608], [6.353, 9.214, 21.605], [4.604, 3.997, 23.57], [9.856, 6.488, 21.799], [4.604, 1.555, 23.616], [9.856, 9.217, 21.603], [6.357, 7.96, 23.191], [4.632, 6.186, 18.144], [9.486, 3.718, 15.5], [2.856, 9.212, 21.605], [8.102, 6.179, 18.138], [9.704, 3.497, 19.587], [10.257, 9.946, 17.816], [2.976, 4.805, 17.903], [1.105, 5.371, 22.1], [9.856, 7.959, 23.186], [1.106, 3.997, 23.572], [1.105, 1.554, 23.618], [3.954, 8.624, 15.778], [2.856, 7.96, 23.192], [2.855, 1.238, 21.799], [9.53, 1.845, 18.267], [4.86, 1.105, 18.151], [9.856, 2.704, 23.199], [6.355, 2.704, 23.197], [8.874, 9.475, 15.555], [0.964, 1.127, 18.136], [8.104, 3.997, 23.573], [6.299, 7.495, 17.612], [2.854, 3.961, 21.616], [4.506, 10.273, 19.81], [1.219, 8.557, 15.833], [4.604, 0.122, 22.085], [1.101, 6.81, 23.621], [6.355, 1.238, 21.803], [5.207, 9.94, 14.855], [2.896, 3.58, 19.574], [8.105, 1.555, 23.619], [2.792, 8.884, 19.528], [1.152, 10.346, 19.929], [8.071, 5.068, 19.957], [2.744, 7.354, 17.664], [1.104, 9.25, 23.558], [1.012, 6.04, 18.123], [8.105, 0.125, 22.086], [6.327, 5.03, 18.067], [6.577, 3.781, 14.654], [6.36, 8.884, 19.418], [2.855, 2.704, 23.195], [5.143, 5.868, 15.679], [0.94, 2.498, 16.375], [1.076, 7.723, 19.565], [2.918, 2.203, 17.891], [4.543, 5.12, 19.926], [7.89, 1.173, 18.753], [6.658, 2.057, 13.987], [7.206, 0.574, 14.876], [8.346, 10.266, 14.61], [6.434, 7.108, 15.804], [8.938, 10.338, 13.365], [9.875, 7.406, 17.606], [10.125, 8.802, 16.455], [4.567, 7.751, 19.476], [4.098, 9.82, 13.194], [6.45, 8.438, 14.784], [8.255, 4.766, 14.831], [2.538, 3.506, 16.567], [4.66, 0.673, 16.32], [0.206, 3.672, 16.025]]}, "structure_after_r2SCAN": {"cell_angstrom": [10.5, 10.5, 29.0], "elements": "O O Si O Si O O O O O Si Si O O O O O O O Si O O Si O O O O O Si O O O O Si O Si O Si O O Si O O O Si O O O Si O Si Si Si Si Si O O O O O O O O O Si Si Si Si O Si O Si Hf O O O Hf Hf O O O O O O Hf Hf O O O O O O O O O O O O O O O Hf Hf O O Hf Hf O O Hf Hf O O O Hf O O Hf Hf Hf O Hf O O O O O Hf O O Hf Hf O Hf O O O O Hf Hf O O Hf Hf O O O O O Al Al O B Al O O Al O O O Al Al O B", "tags": "00010011011110000011101100110101000001010110010010111111110011111000000011221221212122212111122122222211211112222122112211212112221121111212111211111111111111111111", "positions_angstrom": [[3.497, 2.172, 6.474], [4.709, 10.22, 8.801], [0.591, 2.062, 8.836], [7.338, 2.481, 9.562], [2.102, 1.363, 6.484], [1.678, 7.81, 5.376], [0.733, 2.241, 10.476], [2.838, 3.702, 11.329], [9.574, 1.588, 8.492], [8.794, 0.472, 10.655], [6.774, 3.937, 9.928], [8.35, 5.823, 11.764], [5.419, 3.853, 10.809], [1.025, 2.388, 5.819], [9.637, 4.157, 6.567], [4.038, 8.484, 6.028], [7.383, 0.137, 8.443], [5.687, 0.768, 6.634], [5.212, 8.188, 10.594], [4.189, 4.576, 11.544], [9.512, 6.539, 10.853], [10.448, 8.305, 9.109], [4.427, 1.031, 9.694], [7.894, 4.581, 10.858], [1.365, 6.654, 7.757], [8.922, 6.267, 8.187], [7.805, 8.127, 9.748], [2.421, 7.922, 10.012], [2.509, 8.99, 6.134], [6.964, 9.581, 11.855], [2.26, 10.498, 5.609], [2.904, 1.309, 10.006], [4.19, 7.248, 8.405], [8.236, 1.189, 9.311], [9.948, 6.637, 5.841], [6.011, 10.142, 7.775], [7.526, 5.428, 6.147], [3.956, 7.36, 10.0], [5.747, 3.474, 6.549], [5.008, 1.316, 13.739], [4.978, 2.168, 7.088], [7.834, 5.747, 15.857], [8.72, 5.275, 13.221], [4.911, 2.234, 8.731], [9.001, 5.64, 6.696], [7.112, 6.885, 11.913], [5.216, 6.1, 6.509], [1.629, 1.094, 8.033], [2.216, 2.222, 11.134], [0.963, 3.523, 8.196], [4.95, 4.262, 14.652], [9.187, 7.302, 9.433], [4.095, 0.69, 12.546], [2.564, 8.276, 16.346], [6.773, 8.2, 11.022], [3.929, 5.999, 10.865], [4.556, 4.683, 13.142], [1.046, 4.381, 16.073], [6.573, 4.87, 8.602], [2.074, 9.091, 7.687], [5.003, 0.927, 11.197], [2.62, 1.416, 12.496], [7.542, 1.715, 12.544], [6.561, 9.955, 18.0], [8.074, 0.272, 12.074], [6.244, 4.941, 6.995], [4.938, 7.596, 7.037], [1.471, 7.997, 8.682], [6.199, 8.6, 7.309], [1.042, 6.544, 6.158], [1.518, 5.007, 5.874], [0.704, 3.779, 6.593], [9.857, 8.485, 19.274], [4.581, 2.135, 19.556], [6.324, 6.022, 21.591], [9.824, 3.499, 21.401], [6.306, 3.254, 19.342], [8.074, 4.907, 21.883], [8.07, 8.786, 23.337], [7.946, 2.071, 19.834], [6.324, 3.498, 21.399], [9.72, 4.498, 17.926], [2.824, 6.022, 21.593], [2.484, 9.498, 17.516], [4.574, 4.908, 21.883], [1.072, -0.34, 21.869], [8.077, 6.347, 23.403], [6.504, 1.864, 17.847], [9.823, 0.779, 21.583], [8.084, 7.346, 19.302], [8.264, 9.897, 19.732], [3.859, 3.317, 15.334], [1.172, 4.65, 19.675], [4.571, 8.787, 23.341], [4.574, 6.346, 23.406], [1.029, 2.124, 19.393], [6.321, 8.75, 21.388], [4.572, 3.533, 23.352], [9.824, 6.025, 21.581], [4.572, 1.091, 23.398], [9.824, 8.753, 21.386], [6.325, 7.497, 22.974], [4.595, 5.782, 17.921], [9.428, 3.374, 15.291], [2.824, 8.748, 21.387], [8.078, 5.778, 17.96], [9.662, 3.061, 19.37], [10.248, 9.53, 17.601], [2.921, 4.416, 17.699], [1.073, 4.907, 21.882], [9.824, 7.495, 22.968], [1.074, 3.534, 23.354], [1.073, 1.091, 23.4], [3.898, 8.275, 15.529], [2.824, 7.496, 22.974], [2.823, 0.774, 21.582], [9.488, 1.428, 18.039], [4.821, 0.697, 17.964], [9.824, 2.241, 22.981], [6.323, 2.24, 22.979], [8.815, 9.114, 15.407], [0.924, 0.728, 17.904], [8.072, 3.533, 23.356], [6.267, 7.149, 17.456], [2.822, 3.498, 21.398], [4.462, 9.839, 19.601], [1.166, 8.163, 15.599], [4.572, -0.342, 21.867], [1.069, 6.346, 23.403], [6.323, 0.774, 21.585], [5.156, 9.615, 14.633], [2.857, 3.166, 19.353], [8.073, 1.091, 23.402], [2.75, 8.459, 19.298], [1.113, 9.918, 19.72], [8.042, 4.619, 19.753], [2.702, 6.972, 17.428], [1.072, 8.786, 23.34], [0.978, 5.634, 17.919], [8.073, -0.339, 21.868], [6.306, 4.652, 17.885], [6.537, 3.552, 14.574], [6.318, 8.453, 19.206], [2.823, 2.24, 22.977], [5.085, 5.582, 15.644], [0.884, 2.129, 16.165], [1.048, 7.29, 19.367], [2.871, 1.814, 17.674], [4.501, 4.683, 19.71], [7.853, 0.754, 18.532], [6.646, 1.8, 13.988], [7.174, 0.262, 14.802], [8.331, 9.99, 14.511], [6.403, 6.818, 15.658], [8.977, 10.171, 13.306], [9.85, 7.008, 17.412], [10.084, 8.39, 16.239], [4.516, 7.324, 19.27], [4.004, 9.658, 13.007], [6.393, 8.105, 14.591], [8.237, 4.493, 14.661], [2.488, 3.133, 16.359], [4.586, 0.261, 16.151], [0.153, 3.307, 15.806]]}, "run_times": ["melt and quench of 2 cells with the learned potential PET-MAD, 64 runs (164 atoms): 2,180 to 7,327 s each on 4 vCPUs (AMD EPYC, Intel Xeon).", "r²SCAN relaxation, 128 runs (164 atoms): 112 to 1,046 s each on 16 vCPUs (AMD EPYC, Intel Xeon).", "HSE06 single point, 4 runs (164 atoms): 366 to 703 s each on 16 vCPUs (AMD EPYC)."]}